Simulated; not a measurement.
{"formula": "LiCa2SiN3", "space_group": "P2_1/c", "property": "lattice thermal conductivity", "of": {"temperature_K": 300}, "method": {"name": "the phonons' Boltzmann equation with three-phonon, four-phonon and isotope scattering, and wave-like tunnelling between branches, on forces from r²SCAN", "program": "The DFT code, phono3py 4.13 and FourPhonon 1.3, with our own scripts for the force constants", "known_error": "In our test of r²SCAN near 300 K on 44 crystals that are bonded in three dimensions, it lay typically 13% above single crystals' measured values and 50% above polycrystals', and one in ten was off by a factor of 2."}, "notes": ["The crystal is taken as perfectly ordered, and any mixing of its elements on one kind of site, as in a solid solution, would usually lower the conductivity, and greatly if their masses differ widely.", "The conductivity is a mean over directions, for the perfect lattice as it is at 0 K, whether or not that survives to this temperature.", "The force constants were fitted to the forces in 70 randomly displaced supercells, with Born charges found by perturbation theory with r²SCAN.", "The strongest bonds set the cubic forces' share, which says little of a loosely held atom.", "The carriers' medians are weighted by the heat that each mode carries, and that of the free path needn't be the product of the other two. These medians follow whichever modes still carry the heat, so more scattering can raise them.", "Branches are counted from the lowest at each wavevector.", "The phonons' mesh has 245 wavevectors, and a listed mode's share of the heat is that of all its equivalent wavevectors together. The modes nearest Γ also stand for the longer waves that the mesh misses, so their shares, and those of the lowest frequencies, depend on the mesh.", "Tunnelling between branches is in the conductivity, and is left out of the shares of the heat and of the medians.", "An element's sites are numbered in the order in which the structure lists them.", "Wavevectors q are in the reciprocal axes of the conventional cell.", "The remaining notes are on the crystal's structure and ground state.", "The gap in r²SCAN is typically 20 to 30% too narrow, by our tests."], "values": {"conductivity_W_per_m_K": 3.4, "conductivity_by_axis_W_per_m_K": {"a": 2.6, "b": 3.3, "c": 4.5}, "isotopically_pure_conductivity_W_per_m_K": 3.4, "conductivity_in_100_nm_grains_W_per_m_K": 2.7, "conductivity_by_axis_within_one_100_nm_grain_W_per_m_K": {"a": 2.1, "b": 2.6, "c": 3.2}, "frequency_below_which_heat_is_carried_in_100_nm_grains_cm-1": {"50%": 76, "90%": 286}, "percent_of_heat_by_the_lowest_three_branches_in_100_nm_grains": 62, "lattice_thermal_diffusivity_mm2_per_s": 1.4, "isochoric_heat_capacity_MJ_per_m3_K": 2.38, "heat_carriers": {"median_free_path_nm": 27, "median_speed_km_per_s": 3.8, "median_lifetime_ps": 5.2, "percent_of_heat_capacity_that_carries_half_the_heat": 0.44}, "frequency_below_which_heat_is_carried_cm-1": {"50%": 66, "90%": 243}, "percent_of_heat_by_frequency_cm-1": {"0 to 50": 32, "50 to 100": 41, "100 to 150": 8, "150 to 200": 5, "200 to 250": 4, "250 to 300": 3, "300 to 350": 2, "over 350": 5}, "percent_of_heat_by_branch": {"1": 23, "2": 28, "3": 21, "4": 2, "5": 2, "6": 1, "7 to 84": 22}, "modes_that_carry_the_most_heat": [{"branch": 1, "at": "q = (0, 0, 1/5)", "equivalent_wavevectors": 2, "frequency_cm-1": 31, "speed_km_per_s": 4.9, "lifetime_ps": 39, "percent_of_heat": 5.0}, {"branch": 2, "at": "q = (1/7, 0, 0)", "equivalent_wavevectors": 2, "frequency_cm-1": 32, "speed_km_per_s": 6.1, "lifetime_ps": 16, "percent_of_heat": 3.8}, {"branch": 3, "at": "q = (0, 1/7, 0)", "equivalent_wavevectors": 2, "frequency_cm-1": 56, "speed_km_per_s": 6.5, "lifetime_ps": 12, "percent_of_heat": 3.5}, {"branch": 3, "at": "q = (0, 0, 1/5)", "equivalent_wavevectors": 2, "frequency_cm-1": 57, "speed_km_per_s": 8.0, "lifetime_ps": 9.0, "percent_of_heat": 3.2}, {"branch": 2, "at": "q = (1/7, 1/7, 0)", "equivalent_wavevectors": 4, "frequency_cm-1": 51, "speed_km_per_s": 4.9, "lifetime_ps": 11, "percent_of_heat": 3.0}, {"branch": 2, "at": "q = (0, 0, 1/5)", "equivalent_wavevectors": 2, "frequency_cm-1": 34, "speed_km_per_s": 4.8, "lifetime_ps": 22, "percent_of_heat": 2.9}, {"branch": 3, "at": "q = (0, 1/7, 1/5)", "equivalent_wavevectors": 4, "frequency_cm-1": 83, "speed_km_per_s": 7.1, "lifetime_ps": 5.0, "percent_of_heat": 2.8}, {"branch": 2, "at": "q = (0, 1/7, 0)", "equivalent_wavevectors": 2, "frequency_cm-1": 40, "speed_km_per_s": 4.7, "lifetime_ps": 17, "percent_of_heat": 2.6}], "heat_capacity_weighted_anharmonic_linewidth_percent_of_frequency": 2.5, "cubic_forces_at_classical_thermal_displacements_percent_of_harmonic": 14, "four_phonon_percent_of_heat_carrying_phonons_scattering": 10, "tunnelling_percent_of_conductivity": 18}, "structure": {"cell": {"a": 6.214, "b": 5.935, "c": 9.608, "beta": 95.21}, "sites": [["Li", "4e", 0.1698, 0.1365, 0.0861], ["Ca", "4e", 0.0863, 0.6913, 0.169], ["Ca", "4e", 0.4457, 0.1313, 0.8413], ["Si", "4e", 0.3469, 0.5989, 0.9246], ["N", "4e", 0.2362, 0.0254, 0.275], ["N", "4e", 0.2382, 0.6374, 0.4512], ["N", "4e", 0.3562, 0.069, 0.5797]], "relaxed_in": "r²SCAN", "starting_structure": "a calculated one from the Materials Cloud three-dimensional crystals database, as copied in the data set Massive Atomic Diversity"}, "ground_state": {"method": "r²SCAN", "program": "dft", "energy_above_hull_meV_per_atom": 49, "magnetic_order": "none"}, "notes_on_the_results": {"notes": ["The conductivity would be 9% higher without four-phonon scattering, and unchanged in the relaxation-time approximation.", "Our own correction for the longest sound waves, which phono3py's mesh samples poorly, gives 16% of the conductivity.", "The grains' walls are taken to scatter every phonon. The conductivity in grains includes 0.60 W/(m K) of tunnelling, which was calculated again with the walls' scattering added to the modes' widths. The values by axis within one grain include tunnelling.", "Tunnelling isn't calculated again for the mean values without four-phonon scattering and with one isotope of each element, but is held at 0.60 W/(m K).", "By the fitted force constants, the lowest optical mode at Γ is 86 cm⁻¹, with 63% of its kinetic energy on Ca (39% on Ca1 and 24% on Ca2), 22% on N (10% on N3 and 10% on N2) and 12% on Li; and the lowest mode of the waves that double the cell, at q = (1/2, 0, 0), is 64 cm⁻¹, moving the atoms mostly along b, with 48% of its kinetic energy on Ca (30% on Ca2 and 17% on Ca1), 29% on N (12% on N2 and 11% on N3) and 20% on Si. A mode can be low because its atoms are heavy, so these shares needn't show which atom is held most loosely.", "A separate calculation of its harmonic spectrum, by frozen waves, found no imaginary mode at its own wavevectors."]}, "run_times": {"this_property": ["Drawing of randomly displaced supercells: 4 s on 4 vCPUs (AMD EPYC).", "r²SCAN single point, 74 runs: from 6 s (84 atoms, 4 k-points) to 27 s (140 atoms, 6 k-points) on 16 vCPUs, summing to 16 min.", "r²SCAN DFPT permittivity and Born charges with their ground state (28 atoms, 24 k-points, further k-points of its own for the field's response): 22 s on 16 vCPUs (AMD EPYC).", "phono3py and FourPhonon, phonon Boltzmann transport with three-phonon scattering and randomly sampled four-phonon processes, after a fit of force constants to given forces (28 atoms, 245 three-phonon q-points): 10 min on 16 vCPUs (AMD EPYC).", "Together these used 7.1 vCPU-hours."]}}